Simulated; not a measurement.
{"formula": "K2ZnSi2O6", "space_group": "C222_1", "property": "Seebeck coefficient against doping and temperature", "of": {"carriers": "electrons"}, "method": {"name": "Boltzmann equation at a constant relaxation time, on HSE06's bands with spin–orbit coupling, as our own script fitted them to its levels and r²SCAN's", "program": "The DFT code and BoltzTraP2 26.3.1", "known_error": "In our only tests with gaps over 1 eV in r²SCAN, on three oxides and TiCoSb, whose gaps reach 2.2 eV, it fell short of all 14 measured coefficients, typically by a third. Our checks add no k-points between the lines that a note describes, so a value can occasionally be off by several times what they show, above all where many bands cross near an edge, as in a supercell."}, "notes": ["Each mass is that of one parabolic band with as many electrons and the same conductivity or Seebeck coefficient.", "The values without an axis are for grains of all orientations side by side.", "While one sign of carrier conducts, the coefficient depends on how the relaxation time changes with energy, and not on its length. The second set of values has scattering in proportion to the density of states, which in doped crystals missed measurements by more, nearly always falling short, and sometimes had the wrong sign.", "The highest power factor is sought among the dopings of 10¹⁷ to 10²¹ per cm³ that give the coefficient the carriers' own sign, and leave the Fermi level within 0.5 eV of the gap.", "Doping only moves the Fermi level in the static crystal's bands, which is crude at 10²¹ per cm³. Phonon drag and polarons are left out, and whether the crystal can be so doped or so heated isn't calculated.", "The remaining notes are on the crystal's structure and ground state.", "The gap in r²SCAN is typically 20 to 30% too narrow, by our tests."], "structure": {"cell": {"a": 6.297, "b": 9.543, "c": 10.438}, "sites": [["K", "8c", 0.1089, 0.1736, 0.4248], ["Zn", "4b", 0, 0.8057, 0.25], ["Si", "8c", 0.1528, 0.4835, 0.637], ["O", "4a", 0.4844, 0, 0], ["O", "4b", 0, 0.451, 0.25], ["O", "8c", 0.1385, 0.0794, 0.8765], ["O", "8c", 0.2006, 0.3208, 0.6644]], "relaxed_in": "r²SCAN", "starting_structure": "a measured one from the Crystallography Open Database"}, "values": {"net_doping_per_cm3": [1e+18, 1e+19, 1e+20, 1e+21], "seebeck_coefficient_microvolt_per_K": {"300 K": [-393, -203, -63, null], "600 K": [-483, -287, -116, null], "900 K": [-536, -339, -157, null]}, "seebeck_coefficient_with_scattering_by_density_of_states_microvolt_per_K": {"300 K": [-349, -163, -41, null], "600 K": [-436, -243, -82, null], "900 K": [-488, -292, -116, null]}, "seebeck_coefficient_by_axis_microvolt_per_K": {"a": {"300 K": [null, -203, -63, null], "600 K": [-483, -288, -116, null], "900 K": [-536, -339, -157, null]}, "b": {"300 K": [-393, -203, -63, null], "600 K": [-483, -288, -116, null], "900 K": [-536, -339, -157, null]}, "c": {"300 K": [null, null, -63, null], "600 K": [null, -287, -116, null], "900 K": [-536, -339, -157, null]}}, "conductivity_over_relaxation_time_1e18_per_ohm_m_s": {"300 K": [0.061, 0.61, 5.8, null], "600 K": [0.06, 0.59, 5.8, null], "900 K": [0.058, 0.58, 5.7, null]}, "conductivity_over_relaxation_time_by_axis_1e18_per_ohm_m_s": {"a": {"300 K": [null, 0.6, 5.8, null], "600 K": [0.059, 0.58, 5.7, null], "900 K": [0.057, 0.57, 5.6, null]}, "b": {"300 K": [0.061, 0.61, 5.9, null], "600 K": [0.06, 0.6, 5.8, null], "900 K": [0.059, 0.58, 5.7, null]}, "c": {"300 K": [null, null, 5.9, null], "600 K": [null, 0.6, 5.8, null], "900 K": [0.059, 0.59, 5.7, null]}}, "fermi_level_above_the_conduction_band_bottom_eV": {"300 K": [-0.05, 0.02, 0.16, null], "600 K": [-0.16, -0.03, 0.15, null], "900 K": [-0.29, -0.1, 0.13, null]}, "conductivity_mass_in_electron_masses": {"300 K": [0.46, 0.46, 0.48, null], "600 K": [0.47, 0.47, 0.49, null], "900 K": [0.48, 0.48, 0.5, null]}, "seebeck_mass_in_electron_masses": {"300 K": [0.46, 0.46, 0.46, null], "600 K": [0.46, 0.46, 0.47, null], "900 K": [0.46, 0.46, 0.47, null]}, "highest_power_factor_over_relaxation_time_1e10_W_per_m_K2_s": {"300 K": 2.8, "600 K": 7.8, "900 K": 14}, "doping_at_that_power_factor_per_cm3": {"300 K": 3e+19, "600 K": 8e+19, "900 K": 1e+20}, "seebeck_coefficient_at_that_power_factor_microvolt_per_K": {"300 K": -129, "600 K": -133, "900 K": -134}, "gap_of_these_bands_eV": 5.9}, "ground_state": {"method": "r²SCAN", "program": "dft", "energy_above_hull_meV_per_atom": 0, "magnetic_order": "none"}, "notes_on_the_results": {"notes": ["The bands are r²SCAN's, corrected by a fit to HSE06's own levels at 37 k-points. Near the edges the fit misses a point that is left out of it by about 4 meV, on average.", "The bands have a gap of 5.90 eV, against a gap of 4.69 eV in r²SCAN with spin–orbit coupling.", "Within 0.3 eV of their bottom, the conduction bands have minima at Γ (one valley).", "The sums count the calculated bands' states within 1.2 eV of the band edges, with BoltzTraP2's limit on the Fermi function's argument (fd._FD_XMAX) set to 60. For the second set, our script finds the mean squared velocity at each energy in bins of 0.005 meV, on up to eight randomly shifted k-meshes.", "BoltzTraP2 interpolated the bands from 268 k-points that symmetry leaves distinct, and misses further points near the edges by about 1 meV. The crystal's lattice planes lie up to 10.4 Å apart, so each k-point near a band edge was put on a line of 12 across the zone, at right angles to those planes. As a check, the sums were repeated with lines of half as many, and with a Fourier series that is smoother from one line to the next, each time with other random shifts. That changes the given tables of Seebeck coefficients and conductivities by 5% or less, with a coefficient's size taken as at least 86 μV/K and at most 500. Any that it changes by over 5%, or doesn't give, is null, as is an axis's coefficient wherever its conductivity is. So is any mass or power factor that rests on one, or itself changes by over 10%, or whose best doping isn't settled.", "A Seebeck coefficient is also null where the Fermi level would lie over 0.5 eV beyond the gap, which wasn't calculated."]}, "run_times": {"this_property": ["r²SCAN+SOC single point with band energies, 5 runs (22 atoms, 32 k-points): from 32 s (bands at 4 k-points) to 1.8 min (bands at 64 k-points) on 16 vCPUs (Intel Xeon), summing to 4.6 min.", "Gaussian-process model of a hybrid's correction to the bands, 3 runs: 1 s each on 4 vCPUs (AMD EPYC), summing to 3 s.", "HSE06+SOC single point with band energies, 3 runs (22 atoms, 16 k-points, light settings): from 86 s (bands at 12 k-points) to 3.8 min (bands at 9 k-points) on 32 vCPUs, summing to 8.1 min.", "r²SCAN+SOC single point with band energies, 2 runs (22 atoms, 32 k-points): 2.3 min (bands at 91 k-points) and 3.0 min (bands at 90 k-points) on 16 vCPUs (Intel Xeon).", "BoltzTraP2, band interpolation and Boltzmann transport, 3 runs (22 atoms, 28 bands): from 41 s to 49 s (both of those: 268 irreducible k-points) on 4 vCPUs (AMD EPYC), summing to 2.3 min.", "BoltzTraP2, band interpolation and search for valleys (22 atoms, 28 bands, 93 irreducible k-points): 4 s on 4 vCPUs (AMD EPYC).", "Together these used 7.1 vCPU-hours."]}}